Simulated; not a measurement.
{"formula": "Cs7O", "space_group": "P-6m2", "property": "optical response and colour of a metal", "method": {"name": "r²SCAN", "program": "dft", "known_error": "In our tests on 21 metals, its reflectance near 633 nm missed the measured one by 4 percentage points in the median, but by 19 to 28 in copper, TiN and AuAl₂, and in an earlier test by 38 in VN."}, "notes": ["The spectrum is that of independent particles, without local fields or spin–orbit coupling. The free electrons' damping isn't calculated, but taken as 0.1 eV. The transitions between bands are smeared by 0.1 eV, and their lifetimes, which would smooth peaks and dips, are left out.", "A reflectance is a flat surface's at normal incidence, and the colour is that of its mirror reflection in daylight. They and ε are means over polarisations. The film is free-standing and has that mean ε, and the sunlight is AM1.5G. The sphere is far smaller than the wavelength, and a value for a range is a mean over photon energy.", "The lowest plasmon is taken as the first energy at which ε₁ rises through zero with an ε₂ under 2, or under 5 if that zero is sharp. The strongest peak of energy loss can lie far higher."], "caution": "The crystal's structure or ground state is in some doubt; see the notes after the results.", "values": {"unscreened_plasma_energy_of_free_electrons_eV": 1.64, "polarisation_of_plasmon_and_onset": "none, as they are those of the mean ε", "lowest_plasmon_eV": 2.2, "interband_onset_eV": null, "width_of_clear_window_above_plasmon_eV": 10.02, "reflectance_percent": {"450 nm": 5, "550 nm": 16, "633 nm": 37, "650 nm": 45}, "permittivity_at_633_nm": {"ε1": -0.38, "ε2": 0.57}, "interband_ε2": {"0.5 eV": 7.7, "0.75 eV": 2.8, "1 eV": 1.7, "1.25 eV": 1.2, "1.5 eV": 0.77, "2 eV": 0.56, "3 eV": 0.49, "5 eV": 0.42}, "plasmonic_quality_−ε1/ε2_at_633_nm": 0.67, "colour_CIELAB": {"L*": 50, "a*": 17, "b*": 36, "C*": 40}, "sunlight_absorbed_by_an_opaque_piece_percent": 51, "daylight_through_a_10_nm_film_percent": 93, "width_of_hyperbolic_range_eV": 0.0, "absorption_of_a_small_sphere_in_water_um2_per_um3": {"400 to 700 nm": 11, "700 to 1350 nm": 51}, "mean_interband_ε2_from_800_to_2500_nm": 2.2}, "structure": {"cell": {"a": 16.664, "c": 9.376}, "sites": [["Cs", "1a", 0, 0, 0], ["Cs", "2h", "1/3", "2/3", 0.1998], ["Cs", "3j", 0.4469, 0.5531, 0], ["Cs", "3j", 0.7846, 0.2154, 0], ["Cs", "3k", 0.552, 0.448, 0.5], ["Cs", "3k", 0.8878, 0.1122, 0.5], ["Cs", "6n", 0.1897, 0.8103, 0.2163], ["O", "3j", 0.2534, 0.7466, 0]], "relaxed_in": "r²SCAN", "starting_structure": "a measured one from the Crystallography Open Database"}, "ground_state": {"method": "r²SCAN", "program": "dft", "energy_above_hull_meV_per_atom": 0, "magnetic_order": "none"}, "notes_on_the_results": {"notes": ["With the transitions between bands, the lowest plasmon lies at 2.20 eV, where the mean ε₁ rises through zero and ε₂, with the free electrons' part, is 0.68. By axis, the lowest plasmons are: 2.22 eV across c and 2.16 eV along c.", "The mean ε₂ of the transitions between bands is already over 1 at 0.3 eV, the lowest energy that is looked at, so no onset is given. But it falls under 1 higher up. Counting only energies below 5 eV, it stays there longest from 1.36 eV, and that stretch ends at 12.22 eV. It stays under 1 from the plasmon up to 12.22 eV, which is a clear window of 10.02 eV.", "At 633 nm, depending on the polarisation, it reflects 39% across c and 33% along c, a contrast of 6 points.", "Between 0.5 and 5 eV, a small sphere of it in water absorbs with its most prominent peak at 1.31 eV, where its cross-section for each volume is 114 μm² per μm³ and ε is −3.3 + 1.2i. The sphere's plasmon needs ε₁ near −3.5 and a small ε₂.", "The remaining notes are on the crystal's structure and ground state.", "Its volume ends 8% larger than in the measured structure from which it began, which is beyond the usual error."]}, "run_times": {"this_property": ["r²SCAN single point with independent-particle optics (24 atoms, 45 k-points, 551 empty bands): 4.3 h on 32 vCPUs (AMD EPYC)."]}}